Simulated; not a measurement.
{"formula": "CrPSe2S2", "space_group": "C2/m", "property": "effective masses", "method": {"name": "r²SCAN+rVV10 without spin–orbit coupling or phonons, as the bare bands' conductivity masses, averaged over each edge's carriers at 300 K", "program": "The DFT code and BoltzTraP2 26.3.1", "known_error": "We have no test on magnets or on bands as narrow as its holes', whose masses depend strongly on the functional, and whose real carriers often hop as small polarons."}, "notes": ["The layers lie in the ab plane.", "A carrier's mass is the harmonic mean over directions.", "The distance to the next band is the least at one k-point, among the states within 0.1 eV of the edge.", "The moments are held in their order, which a real crystal may have lost at 300 K. Another order, even of nearly the same energy, can halve or double a heavy mass.", "Values are capped at 50 mₑ. A heavier mass is only rough, and the interpolation's noise can make it far too light.", "The remaining notes are on the crystal's structure and ground state.", "Without a U, the gap in r²SCAN+rVV10 of a compound with moments on an open d shell can be several times too narrow.", "r²SCAN+rVV10 can choose the wrong magnetic order, or give one to a crystal that really has none."], "caution": "Some of these results are doubtful; see the notes after them.", "structure": {"cell": {"a": 11.299, "b": 7.524, "c": 6.19, "beta": 91.71}, "sites": [["Cr", "4g", 0, 0.2436, 0], ["P", "4i", 0.2017, 0, 0.8396], ["Se", "4i", 0.1282, 0, 0.172], ["Se", "4i", 0.3985, 0, 0.7896], ["S", "8j", 0.1352, 0.2276, 0.7098]], "relaxed_in": "r²SCAN+rVV10", "starting_structure": "a calculated one from the Open Quantum Materials Database"}, "values": {"electron_mass_mₑ": 0.89, "electron_masses_by_direction_mₑ": {"along b": 0.55, "along a": 0.66, "along c": 20}, "electron_mass_within_layers_mₑ": 0.6, "electron_density_of_states_mass_mₑ": 1.2, "effective_density_of_conduction_states_at_300_K_per_cm3": 3.5e+19, "distance_to_the_next_conduction_band_of_its_spin_eV": 0.3, "hole_mass_mₑ": 3.1, "hole_masses_by_direction_mₑ": {"along a": 1.8, "along b": 2.5, "along c": "over 50"}, "hole_mass_within_layers_mₑ": 2.1, "hole_density_of_states_mass_mₑ": 3.3, "effective_density_of_valence_states_at_300_K_per_cm3": 1.5e+20, "distance_to_the_next_valence_band_of_its_spin_eV": 0.06}, "ground_state": {"method": "r²SCAN+rVV10", "program": "dft", "energy_above_hull_meV_per_atom": 0, "magnetic_order": "antiferromagnetic"}, "notes_on_the_results": {"notes": ["Holes: 1.79 mₑ along a, 2.50 along b and 67 along c, with a harmonic mean of 3.08. Within the layers the mass runs from 1.79 mₑ along a to 2.50 along b, with a harmonic mean of 2.09. Their density-of-states mass, with all bands and valleys, is 3.25 mₑ. At the edge's own wavevector, the next band of its spin lies 0.14 eV lower. Among the states within 0.1 eV of the edge, that vertical distance falls to about 0.06 eV.", "The gap of these bands, 1.16 eV, is well under HSE06's, 1.95, but HSE06 can overstate the gaps of such compounds, so either may be the nearer.", "The magnetic cell is twice as large as the crystal's primitive cell. That folds the bands, so the next band can be the same one, brought from another wavevector."]}, "run_times": {"this_property": ["r²SCAN+rVV10 single point with band energies, 5 runs (24 atoms, 80 k-points, spin-polarised): from 26 s (bands at 34 k-points) to 2.9 min (bands at 320 k-points) on 16 vCPUs (AMD EPYC), summing to 9.4 min.", "BoltzTraP2, band interpolation and Boltzmann transport (24 atoms, 16 bands, 466 irreducible k-points): 5 s on 4 vCPUs (Intel Xeon).", "Together these used 2.5 vCPU-hours."]}}